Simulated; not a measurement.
{"formula": "CoTi2Se4", "space_group": "C2/m", "property": "magnetic ground state among collinear orders", "method": {"name": "r²SCAN", "program": "dft", "known_error": "On metals of V to Ni other than oxides and halides in our tests, it told rightly whether a magnet has a net moment or is an antiferromagnet in 82 of 96, made strong magnets' net moments 14% too large on average, and gave moments to 13 of 22 that have no magnetic order."}, "notes": ["The moments are spins alone, and a site's is that within a sphere whose radius is about 0.4 of its atom's shortest bond.", "Without a U, r²SCAN can turn an insulating sulfide or selenide with moments into a metal, as r²SCAN did GaV₄S₈ in our tests, though most such metals had no gap in HSE06 either.", "r²SCAN can give a metal moments that are too large, or that the real one lacks, and can choose the wrong order.", "r²SCAN puts the magnetic metals Cr, Fe and Co too low in energy beside many of their compounds, so this crystal's energy above the hull may be too high."], "caution": "Some of these results are doubtful; see the notes after them.", "values": {"magnetic_order": "antiferromagnetic", "kind_of_order_is_decided_in_this_method": true, "net_moment_μB_per_formula_unit": 0.0, "site_moments_μB": {"Co": [1.84, -1.84], "Ti": [0.07, -0.07]}, "list_of_orders": [{"order": "spins opposed in all of the Co–Co pairs at 3.62 Å, half at 6.26 Å and half at 6.92 Å", "energy_meV_per_magnetic_atom": -4.9}, {"order": "the ground state's order (spins opposed in all of the Co–Co pairs at 3.62 Å, all at 6.26 Å and half at 6.92 Å)", "energy_meV_per_magnetic_atom": -3.9}, {"order": "spins opposed in all of the Co–Co pairs at 3.62 Å, none at 6.26 Å and half at 6.92 Å", "energy_meV_per_magnetic_atom": -1.7}, {"order": "parallel spins on Co with Ti opposed", "energy_meV_per_magnetic_atom": 0}]}, "structure": {"cell": {"a": 13.381, "b": 3.599, "c": 6.224, "beta": 117.61}, "sites": [["Co", "2a", 0, 0, 0], ["Ti", "4i", 0.2494, 0, 0.2649], ["Se", "4i", 0.1181, 0, 0.4538], ["Se", "4i", 0.3757, 0, 0.0429]], "relaxed_in": "r²SCAN", "starting_structure": "a calculated one from the Materials Project"}, "ground_state": {"method": "r²SCAN", "program": "dft", "energy_above_hull_meV_per_atom": 25}, "notes_on_the_results": {"notes": ["By their coarse meshes of k-points, the list's energies can be several meV off.", "Spins are opposed in all of the Co–Co pairs at 3.60 Å. The spins form alternating (1 1 −1) layers, 3.1 Å apart.", "This is the lowest state found from 11 collinear starts. The list's distances and energies, per Co, are from rougher runs with fewer k-points, on the structure relaxed from parallel spins. With the two compared states relaxed and with the full k-points, this state lies 7.5 meV per Co below the state whose large Co spins are parallel. The order that is lowest in the list has no final run to set against this one, so the pattern of the opposed spins is in doubt. The list leaves out further states, from +3.6 up."]}}